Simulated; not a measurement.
{"series": "Selective deposition: each precursor on 4H-SiC(0001), with one H on each top Si atom", "what_changes": "the precursor", "about": "These values are gathered from the members' own records, and the series may have further members that aren't given here. A pair of members is compared in the methods that have both. The methods disagree on it if two put it in opposite orders, each by more than any stated margin, and it's otherwise too close to tell if one is within that margin. Signs are counted likewise. A percentage is null where the mean size is within the margin. Agreement between methods doesn't show that they're right.", "quantities": [{"quantity": "the whole molecule's adsorption energy, in eV", "methods_and_checks": ["Plane-wave PAW DFT on slabs in the DFT code. Learned potentials proposed the structures, r²SCAN+rVV10 converged them, and any other method is a single point on those. Energies have no zero-point terms. The fastest of the searched reactions is taken for each member, by transition-state theory at 250 °C and 10 Pa, so its sort can change along the series. No rate can exceed the gas's collisions with a site. A star marks what is bound to the surface, and an amorphous face is one small patch, whose sites may not be typical. A product can fall back until its by-product leaves, or until a further step uses it up, which is assumed to take a second. An H atom that splits off an arriving molecule on a metal is assumed not to return. This method's transition states missed our check against measurements: r²SCAN+rVV10 put 18 of 19, mostly of small molecules on silicon and metals, lower against the gas than experiments do, and was off by 0.38 eV on average (76% of their mean size, or 3.7 decades in a rate at 250 °C), and rev-vdW-DF2 by 0.30 eV (59%). A second check judged r²SCAN+rVV10's mean errors by pass marks that we fixed beforehand. Its measurements are mostly of small molecules, and its desorptions mostly of weakly bound ones, near 200 K. The 55 free-energy barriers to desorption from metals were 22% off, mostly too high, which passes, but is no better than guessing one value for all (rev-vdW-DF2 was 30% off, mostly too low, and misses). Without Au and Ag r²SCAN+rVV10's error is 32%, which would miss. The 31 on bare oxides and graphite were 18% off, which passes (rev-vdW-DF2 was 29% off, and misses). The 20 prefactors of desorption were 1.5 decades off, mostly too high, which only just passes, but is no better than guessing one value for all. The 16 free-energy barriers to a first reaction on metals were 26% off, mostly too low, which misses (rev-vdW-DF2 was 26% off, mostly too low, and misses). The 14 free-energy barriers to a layer's decomposition on metals were 51% off, mostly too high, which misses, and is no better than guessing one value for all (rev-vdW-DF2 was 50% off, and misses). The worst was four times too high, in a perfect layer that left its fragments no free site, and 3 more layers gave no value. The 10 chances that a precursor reacts at a collision were 4.2 decades off, too high in 8, which misses, and is no better than guessing one value for all (rev-vdW-DF2 was 4.0 decades off, too high in 8, and misses). About half of those references are our estimates from the dose that saturates a face, whereas the calculation is for its best site. The 12 chances that H₂ or CH₄ reacts at a collision with a metal were 1.6 decades off, too high in 12, which passes (rev-vdW-DF2 was 1.0 decades off, too high in 10, and passes). The 43 full layers' densities were 27% off, which misses. On metals the outcome was right for 42 of 43 molecules that react on heating, and 18 of 27 that leave whole, which misses. Another 5 of its slowest cases hadn't ended. No rate was checked for a precursor of Mo, Ru or Hf, on a native oxide, or for any precursor on a layer. These are calculated steps on ideal slabs, and no forecast of whether or where a film grows, even where the methods agree. A rule that we built on such steps called 22 of 50 published cases of selective deposition rightly (44%), where always saying “no selectivity” gets 25."], "members": [{"member": "Hf(MeCp)₂Me(OMe) [methoxo(methyl)bis(methylcyclopentadienyl)hafnium]", "r²SCAN+rVV10": -0.6, "rev-vdW-DF2": -0.59, "optB88-vdW": -0.85, "HSE06-D3(BJ)": -0.82, "ωB97M-V": -0.78}, {"member": "Hf(NEtMe)₄ [tetrakis(ethylmethylamido)hafnium]", "note": "Its cell is the wider one.", "r²SCAN+rVV10": -0.65, "rev-vdW-DF2": -0.62, "HSE06-D3(BJ)": -0.85, "ωB97M-V": -0.81}, {"member": "Hf(OtBu)₄ [tetrakis(tert-butoxo)hafnium]", "note": "Its cell is the wider one.", "r²SCAN+rVV10": -0.68, "rev-vdW-DF2": -0.66, "optB88-vdW": -0.97, "HSE06-D3(BJ)": -0.91, "ωB97M-V": -0.88}, {"member": "HfCl₄ [hafnium tetrachloride]", "r²SCAN+rVV10": -0.32, "rev-vdW-DF2": -0.31, "optB88-vdW": -0.44, "HSE06-D3(BJ)": -0.53, "ωB97M-V": -0.4}, {"member": "HfCp(NMe₂)₃ [(cyclopentadienyl)tris(dimethylamido)hafnium]", "r²SCAN+rVV10": -0.6, "rev-vdW-DF2": -0.58, "optB88-vdW": -0.83, "HSE06-D3(BJ)": -0.8, "ωB97M-V": -0.78}, {"member": "Mo(CO)₆ [hexacarbonylmolybdenum]", "r²SCAN+rVV10": -0.29, "rev-vdW-DF2": -0.26, "optB88-vdW": -0.4, "HSE06-D3(BJ)": -0.43, "ωB97M-V": -0.36}, {"member": "Mo(PhEt)₂ [bis(ethylbenzene)molybdenum]", "note": "The bound molecule comes within 2.9 Å of its periodic image, so its energy includes that contact. ", "r²SCAN+rVV10": -0.73, "rev-vdW-DF2": -0.74, "optB88-vdW": -1.02, "HSE06-D3(BJ)": -0.94}, {"member": "MoCl₅ [molybdenum pentachloride]", "r²SCAN+rVV10": -0.36, "rev-vdW-DF2": -0.35, "optB88-vdW": -0.49, "HSE06-D3(BJ)": -0.56}, {"member": "MoF₆ [molybdenum hexafluoride]", "note": "In r²SCAN+rVV10 the bound molecule closes the slab's gap, so part of an electron has probably moved between them, and the binding may depend more than usual on the cell and the functional.", "r²SCAN+rVV10": -0.23, "rev-vdW-DF2": -0.2, "optB88-vdW": -0.3, "HSE06-D3(BJ)": -0.31}, {"member": "MoOCl₄ [tetrachlorooxomolybdenum]", "note": "In r²SCAN+rVV10 the bound molecule closes the slab's gap, so part of an electron has probably moved between them, and the binding may depend more than usual on the cell and the functional.", "r²SCAN+rVV10": -0.4, "rev-vdW-DF2": -0.39, "optB88-vdW": -0.54, "HSE06-D3(BJ)": -0.65}, {"member": "MoO₂Cl₂ [dichlorodioxomolybdenum]", "r²SCAN+rVV10": -0.29, "rev-vdW-DF2": -0.28, "optB88-vdW": -0.39, "HSE06-D3(BJ)": -0.49, "ωB97M-V": -0.36}, {"member": "Ru(EtCp)₂ [bis(ethylcyclopentadienyl)ruthenium]", "note": "The bound molecule comes within 2.7 Å of its periodic image, so its energy includes that contact.", "r²SCAN+rVV10": -0.61, "rev-vdW-DF2": -0.63, "optB88-vdW": -0.88, "HSE06-D3(BJ)": -0.83, "ωB97M-V": -0.77}, {"member": "Ru(PhEt)(Et-chd) [(1-ethyl-1,4-cyclohexadiene)(ethylbenzene)ruthenium]", "note": "The bound molecule comes within 2.8 Å of its periodic image, so its energy includes that contact. ", "r²SCAN+rVV10": -0.72, "rev-vdW-DF2": -0.71, "optB88-vdW": -1.01, "HSE06-D3(BJ)": -0.93}, {"member": "Ru(dmbd)(CO)₃ [tricarbonyl(2,3-dimethylbutadiene)ruthenium]", "note": "D3's coefficients for Ru switch near these structures, by a step of about 0.09 eV for each such atom, so HSE06-D3(BJ)'s values are less sure.", "r²SCAN+rVV10": -0.44, "rev-vdW-DF2": -0.42, "optB88-vdW": -0.61, "HSE06-D3(BJ)": -0.58, "ωB97M-V": -0.54}, {"member": "Ru(tmm)(CO)₃ [tricarbonyl(trimethylenemethane)ruthenium]", "r²SCAN+rVV10": -0.34, "rev-vdW-DF2": -0.31, "optB88-vdW": -0.46, "HSE06-D3(BJ)": -0.45, "ωB97M-V": -0.42}, {"member": "RuCp₂ [bis(cyclopentadienyl)ruthenium]", "r²SCAN+rVV10": -0.4, "rev-vdW-DF2": -0.38, "optB88-vdW": -0.52, "HSE06-D3(BJ)": -0.54, "ωB97M-V": -0.51}, {"member": "RuO₄ [ruthenium tetroxide]", "r²SCAN+rVV10": -0.28, "rev-vdW-DF2": -0.24, "optB88-vdW": -0.33, "HSE06-D3(BJ)": -0.4}]}, {"quantity": "the energy of the fastest reaction's top, from the reactants, in eV", "methods_and_checks": ["Plane-wave PAW DFT on slabs in the DFT code. Learned potentials proposed the structures, r²SCAN+rVV10 converged them, and any other method is a single point on those. Energies have no zero-point terms. The fastest of the searched reactions is taken for each member, by transition-state theory at 250 °C and 10 Pa, so its sort can change along the series. No rate can exceed the gas's collisions with a site. A star marks what is bound to the surface, and an amorphous face is one small patch, whose sites may not be typical. A product can fall back until its by-product leaves, or until a further step uses it up, which is assumed to take a second. An H atom that splits off an arriving molecule on a metal is assumed not to return. This method's transition states missed our check against measurements: r²SCAN+rVV10 put 18 of 19, mostly of small molecules on silicon and metals, lower against the gas than experiments do, and was off by 0.38 eV on average (76% of their mean size, or 3.7 decades in a rate at 250 °C), and rev-vdW-DF2 by 0.30 eV (59%). A second check judged r²SCAN+rVV10's mean errors by pass marks that we fixed beforehand. Its measurements are mostly of small molecules, and its desorptions mostly of weakly bound ones, near 200 K. The 55 free-energy barriers to desorption from metals were 22% off, mostly too high, which passes, but is no better than guessing one value for all (rev-vdW-DF2 was 30% off, mostly too low, and misses). Without Au and Ag r²SCAN+rVV10's error is 32%, which would miss. The 31 on bare oxides and graphite were 18% off, which passes (rev-vdW-DF2 was 29% off, and misses). The 20 prefactors of desorption were 1.5 decades off, mostly too high, which only just passes, but is no better than guessing one value for all. The 16 free-energy barriers to a first reaction on metals were 26% off, mostly too low, which misses (rev-vdW-DF2 was 26% off, mostly too low, and misses). The 14 free-energy barriers to a layer's decomposition on metals were 51% off, mostly too high, which misses, and is no better than guessing one value for all (rev-vdW-DF2 was 50% off, and misses). The worst was four times too high, in a perfect layer that left its fragments no free site, and 3 more layers gave no value. The 10 chances that a precursor reacts at a collision were 4.2 decades off, too high in 8, which misses, and is no better than guessing one value for all (rev-vdW-DF2 was 4.0 decades off, too high in 8, and misses). About half of those references are our estimates from the dose that saturates a face, whereas the calculation is for its best site. The 12 chances that H₂ or CH₄ reacts at a collision with a metal were 1.6 decades off, too high in 12, which passes (rev-vdW-DF2 was 1.0 decades off, too high in 10, and passes). The 43 full layers' densities were 27% off, which misses. On metals the outcome was right for 42 of 43 molecules that react on heating, and 18 of 27 that leave whole, which misses. Another 5 of its slowest cases hadn't ended. No rate was checked for a precursor of Mo, Ru or Hf, on a native oxide, or for any precursor on a layer. These are calculated steps on ideal slabs, and no forecast of whether or where a film grows, even where the methods agree. A rule that we built on such steps called 22 of 50 published cases of selective deposition rightly (44%), where always saying “no selectivity” gets 25."], "members": [{"member": "Hf(MeCp)₂Me(OMe) [methoxo(methyl)bis(methylcyclopentadienyl)hafnium]", "note": "Si–H* + Hf(MeCp)₂Me(OMe) → Si–Me* + HfH(MeCp)₂(OMe). Its top is the highest structure on the lowest way through all that DFT's search calculated, and may be no true saddle.", "r²SCAN+rVV10": 1.47, "rev-vdW-DF2": 1.5, "optB88-vdW": 1.31, "HSE06-D3(BJ)": 1.11, "ωB97M-V": 1.27}, {"member": "Hf(NEtMe)₄ [tetrakis(ethylmethylamido)hafnium]", "note": "Si–H* + Hf(NEtMe)₄ → Si–Hf(NEtMe)₃* + HNEtMe. Another proposed path, which might be lower, came to nothing in DFT. Its saddle is very loose, or another motion's. Its cell is the wider one.", "r²SCAN+rVV10": 1.02, "rev-vdW-DF2": 1.03, "optB88-vdW": 0.76, "HSE06-D3(BJ)": 0.65, "ωB97M-V": 0.73}, {"member": "Hf(OtBu)₄ [tetrakis(tert-butoxo)hafnium]", "note": "Si–H* + Hf(OtBu)₄ → Si–Hf(OtBu)₃* + tBuOH. Its top is no saddle, but a structure on the way that stands in for one, so it's rough. Its cell is the wider one.", "r²SCAN+rVV10": 1.55, "rev-vdW-DF2": 1.53, "optB88-vdW": 1.14, "HSE06-D3(BJ)": 1.25, "ωB97M-V": 1.3}, {"member": "HfCl₄ [hafnium tetrachloride]", "note": "Si–H* + HfCl₄ → Si–Cl* + HfHCl₃.", "r²SCAN+rVV10": 1.28, "rev-vdW-DF2": 1.28, "optB88-vdW": 1.18, "HSE06-D3(BJ)": 0.92}, {"member": "HfCp(NMe₂)₃ [(cyclopentadienyl)tris(dimethylamido)hafnium]", "note": "Si–H* + HfCp(NMe₂)₃ → Si–Hf(C₅H₅)(NMe₂)₂* + HNMe₂. Its top is no saddle, but a structure on the way that stands in for one, so it's rough.", "rev-vdW-DF2": 1.16, "optB88-vdW": 0.92, "HSE06-D3(BJ)": 0.87, "ωB97M-V": 1.01}, {"member": "Mo(CO)₆ [hexacarbonylmolybdenum]", "note": "Mo(CO)₆ → Mo(CO)₅* + CO. Its saddle is very loose, or another motion's.", "r²SCAN+rVV10": 1.3, "rev-vdW-DF2": 1.32, "optB88-vdW": 1.1, "HSE06-D3(BJ)": 1.04, "ωB97M-V": 1.05}, {"member": "Mo(PhEt)₂ [bis(ethylbenzene)molybdenum]", "note": "Mo(PhEt)₂ → Mo(PhEt)* + PhEt. The bound molecule comes within 2.9 Å of its periodic image, so its energy includes that contact. ", "r²SCAN+rVV10": 1.45, "rev-vdW-DF2": 1.49, "optB88-vdW": 1.13, "HSE06-D3(BJ)": 1.21}, {"member": "MoCl₅ [molybdenum pentachloride]", "note": "Si–H* + MoCl₅ → Si–Cl* + MoHCl₄.", "r²SCAN+rVV10": 1.12, "rev-vdW-DF2": 1.06, "optB88-vdW": 0.94, "HSE06-D3(BJ)": 0.72}, {"member": "MoF₆ [molybdenum hexafluoride]", "note": "Si–H* + MoF₆ → Si–F* + MoHF₅. In r²SCAN+rVV10 the bound molecule closes the slab's gap, so part of an electron has probably moved between them, and the binding may depend more than usual on the cell and the functional.", "r²SCAN+rVV10": 1.06, "rev-vdW-DF2": 1.17, "optB88-vdW": 1.07, "HSE06-D3(BJ)": 1.04}, {"member": "MoOCl₄ [tetrachlorooxomolybdenum]", "note": "Si–H* + MoOCl₄ → Si–(MoOCl₄·H)*. In r²SCAN+rVV10 the bound molecule closes the slab's gap, so part of an electron has probably moved between them, and the binding may depend more than usual on the cell and the functional.", "r²SCAN+rVV10": 1.22, "rev-vdW-DF2": 1.16, "optB88-vdW": 1.06, "HSE06-D3(BJ)": 0.87}, {"member": "MoO₂Cl₂ [dichlorodioxomolybdenum]", "note": "Si–H* + MoO₂Cl₂ → Si–(MoO₂Cl₂·H)*.", "r²SCAN+rVV10": 0.81, "rev-vdW-DF2": 0.85, "optB88-vdW": 0.77, "HSE06-D3(BJ)": 0.54, "ωB97M-V": 0.85}, {"member": "Ru(EtCp)₂ [bis(ethylcyclopentadienyl)ruthenium]", "note": "Si–H* + Ru(EtCp)₂ → Si–Ru(EtCp)* + EtCpH. Another proposed path, which might be lower, came to nothing in DFT. One of its bonds parts where no saddle was located, so its saddle is that of another stage. Its saddle is very loose, or another motion's. The bound molecule comes within 2.7 Å of its periodic image, so its energy includes that contact.", "r²SCAN+rVV10": 2.76, "rev-vdW-DF2": 2.66, "HSE06-D3(BJ)": 2.7}, {"member": "Ru(PhEt)(Et-chd) [(1-ethyl-1,4-cyclohexadiene)(ethylbenzene)ruthenium]", "note": "Ru(PhEt)(Et-chd) → Ru(PhEt)* + Et-chd. Another proposed path, which might be lower, came to nothing in DFT. Its saddle is very loose, or another motion's. The bound molecule comes within 2.8 Å of its periodic image, so its energy includes that contact. ", "r²SCAN+rVV10": 1.05, "rev-vdW-DF2": 1.09, "optB88-vdW": 0.72, "HSE06-D3(BJ)": 0.79}, {"member": "Ru(dmbd)(CO)₃ [tricarbonyl(2,3-dimethylbutadiene)ruthenium]", "note": "Ru(dmbd)(CO)₃ → Ru(dmbd)(CO)₂* + CO. D3's coefficients for Ru switch near these structures, by a step of about 0.09 eV for each such atom, so HSE06-D3(BJ)'s values are less sure.", "r²SCAN+rVV10": 1.31, "rev-vdW-DF2": 1.31, "optB88-vdW": 1.01, "HSE06-D3(BJ)": 1.09, "ωB97M-V": 1.0}, {"member": "Ru(tmm)(CO)₃ [tricarbonyl(trimethylenemethane)ruthenium]", "note": "Ru(tmm)(CO)₃ → Ru(tmm)(CO)₂* + CO.", "r²SCAN+rVV10": 1.61, "rev-vdW-DF2": 1.59, "optB88-vdW": 1.33, "HSE06-D3(BJ)": 1.45, "ωB97M-V": 1.66}, {"member": "RuCp₂ [bis(cyclopentadienyl)ruthenium]", "note": "Si–H* + RuCp₂ → Si–Ru(C₅H₅)* + CpH. A stretch of its way has no located saddle, and a higher one may lie there.", "r²SCAN+rVV10": 2.7, "rev-vdW-DF2": 2.63, "optB88-vdW": 2.45, "HSE06-D3(BJ)": 2.65, "ωB97M-V": 2.98}, {"member": "RuO₄ [ruthenium tetroxide]", "note": "Si–H* + RuO₄ → Si–(RuO₄·H)*.", "r²SCAN+rVV10": 0.22, "rev-vdW-DF2": 0.22, "optB88-vdW": 0.16, "HSE06-D3(BJ)": 0.06}]}, {"quantity": "the fastest reaction's barrier from the bound molecule, in eV"}, {"quantity": "the fastest reaction's effective free-energy barrier G at 250 °C and 10 Pa, in eV, such that its rate for a site is (kT/h) exp(−G/kT)"}]}